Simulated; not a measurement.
{"formula": "Zr3Pd3Al2", "space_group": "P6_3/mcm", "property": "electric field gradients and quadrupole couplings", "method": {"name": "r²SCAN", "program": "our DFT code", "known_error": "In our tests on 74 crystals, 83 quadrupole couplings of various elements lay typically 10% from the measured ones, and within 25% four times in five, though small ones can be far off."}, "notes": ["The gradients are for atoms at rest. Vzz is the tensor's principal value of largest size. A coupling is the size of eQVzz/h, for the isotope's tabulated quadrupole moment Q (Stone, IAEA, INDC(NDS)-0833, 2021).", "The gradient at Pd is what is left of large parts that cancel. In our repeats of gradients over 0.3 × 10²¹ V/m² that passed our other checks, our DFT code's and VASP's sizes differed by over a quarter at 3 of 36 sites of Pd and 12 of 55 of Pt."], "caution": "Some of these results are doubtful; see the notes after them.", "values": {"sites": {"Zr": {"Vzz_1e21_V_per_m2": -2.77, "asymmetry": 0.28, "isotope": "91Zr", "quadrupole_coupling_size_MHz": 11.8, "highest_NQR_line_MHz": 3.48}, "Pd": {"Vzz_1e21_V_per_m2": -1.88, "asymmetry": 0.58, "isotope": "105Pd", "quadrupole_coupling_size_MHz": 30.0, "highest_NQR_line_MHz": 8.51}, "Al": {"Vzz_1e21_V_per_m2": 0.05, "asymmetry": 0.0, "Vzz_axis": "along c (towards a neighbouring Al)", "isotope": "27Al", "quadrupole_coupling_size_MHz": 0.18, "highest_NQR_line_MHz": 0.054}}}, "structure": {"cell": {"a": 7.896, "c": 5.295}, "sites": [["Zr", "6g", 0.2536, 0, 0.25], ["Pd", "6g", 0.5973, 0, 0.25], ["Al", "4d", "1/3", "2/3", 0]], "relaxed_in": "r²SCAN", "starting_structure": "a calculated one from the Alexandria database"}, "ground_state": {"method": "r²SCAN", "program": "our DFT code", "energy_above_hull_meV_per_atom": 30, "magnetic_order": "none"}, "notes_on_the_results": {"notes": ["By Löwdin's projections, Al's p orbital along the axis of Vzz holds 0.78 electrons, and the two across it 0.88 each on average. These counts move charge from anions to cations, so they compare only between sites with like neighbours, and to about 0.03 electron. In our tests an imbalance of under 0.2 electron followed the gradient poorly.", "At Zr and Pd, a coarser mesh of k-points may change the gradient by up to a quarter, or by 0.04 × 10²¹ V/m² where it is small."]}, "run_times": {"this_property": ["Our DFT code, r²SCAN single point with electric field gradients, 2 runs (16 atoms): 12 s (490 k-points) and 14 s (768 k-points) on 16 vCPUs (AMD EPYC).", "Our DFT code, r²SCAN single point (16 atoms, 490 k-points): 16 s on 16 vCPUs (Intel Xeon).", "Together these used 11 vCPU-minutes."]}}